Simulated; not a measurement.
{"formula": "TlI", "space_group": "Pm-3m", "property": "the optical frequencies, with the atoms that move in each", "method": {"name": "lattice dynamics at Γ, starting from the crystal as relaxed in B3LYP", "program": "our DFT code", "run_in": "B3LYP", "as_run": ["Our DFT code calculated the vibrations at Γ by perturbation theory in B3LYP, for the relaxed crystal."], "by_quantity": ["highest phonon at Γ without LO–TO splitting: B3LYP; negative for an imaginary frequency, so the structure is unstable in this method"], "in_general": "The harmonic frequencies at the zone centre of the primitive cell are calculated in the ground state's own method and magnetic order, for a metal or an insulator. They leave out the longitudinal shift, anharmonicity and the rest of the zone, so they can't show that a crystal is stable. Against 15 or more crystals' measurements, r²SCAN's and HSE06's highest frequency was typically 2 or 3% off, more if soft. Our DFT code gives the force constants, or VASP the forces on displaced atoms, from which our own scripts take them. The scripts impose the crystal's symmetry and the acoustic sum rule, and find the modes.", "caveats": ["An imaginary frequency means that in B3LYP the crystal would distort along that vibration."]}, "notes": ["Our DFT code calculated the vibrations at Γ by perturbation theory in B3LYP, for the relaxed crystal."], "caution": "Some of these results are doubtful; see the notes after them.", "structure": {"cell": {"a": 4.399}, "sites": [["Tl", "1a", 0, 0, 0], ["I", "1b", 0.5, 0.5, 0.5]], "relaxed_in": "B3LYP", "starting_structure": "a calculated one from the Materials Project"}, "values": {"lowest_optical_vibration_at_Γ_in_cm⁻¹": -21, "highest_vibration_at_Γ_without_the_longitudinal_shift_in_cm⁻¹": -21}, "notes_on_the_results": {"notes": ["Optical vibrations at Γ in cm⁻¹: 21i (×3). Its kinetic energy is 62% I and 38% Tl. In a polar crystal these are the transverse frequencies.", "An imaginary frequency means that in B3LYP the crystal would distort along that vibration. Moving the atoms along the vibration at 21i cm⁻¹ would lower the space group to P4mm, R3m or Amm2, or further, depending on how its components are combined.", "With an imaginary vibration, no element's frequency in step with its copies is given, nor the root mean square of all."]}, "run_times": {"this_calculation": ["Our DFT code, B3LYP DFPT Γ-point phonons with their ground state (2 atoms, 256 k-points): 2.2 min on 16 vCPUs (Intel Xeon)."]}}